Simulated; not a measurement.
{"material": "amorphous SiO₂/largely crystalline HfO₂ with an oxide layer of 75% P and 25% Sr", "family": "dipole layers between amorphous silica and largely crystalline hafnia", "design": {"dopant": "Sr", "codopant": "P", "share": 75}, "added_cations_1e14_per_cm2": {"P": 5.44, "Sr": 1.81}, "method": "Learned potentials made this structure. NEP89 quenched the two films, and PET-MAD relaxed them, and then, with every mass set to 25 u, melted the middle of the stack at 5000 K, held it at 3200 K for 4.5 ps, cooled it to 1400 K in 9 ps and then to 100 K, and relaxed it. r²SCAN at 500 eV (PAW, Γ point, dipole correction) then relaxed it for up to 12 steps, towards 0.12 eV/Å. Atoms tagged 0 stayed where the potentials put them, and those tagged 2 moved as one body. The undoped stacks' and crystalline oxides' values were calculated beforehand in the DFT code, with the same PAW files. A threshold shift is the vacuum step of a blank, which is the same stack with a layer of HfO₂, less this stack's. In trials with P alone, no chain of bonds joined the silica to the hafnia in 3 of 16 cells. The shift of such a cell is that of two separate faces with the oxide between them, and not of a bonded gate stack.", "check_against_measurements": "This method missed its check: for six elements, differences between mean shifts were 0.32 V off, where 0.25 was allowed and predicting no change gives 0.44. That supports a large change's direction, and not its size. The other quantities are unchecked. No measured shift was compared for P. Measured with Sr alone, in other stacks: the most negative of five caps of unknown dose (Kirsch et al., Applied Physics Letters, 2008), whose shifts were 0.25 to 0.6 V in size (Sivasubramani et al., VLSI Symposium 2007).", "limits": "There is no silicon channel, gate metal or fixed charge, and the layer was put at the interface by hand. The potentials have no explicit long-range electrostatics. PET-MAD's energies favour large dipoles more than r²SCAN's do, so it probably exaggerates differences between layers. The slab's free faces can set its gap. The melt's height is fixed by an assumed volume for each oxide, which the added thickness mostly repeats.", "note": "This is one small glass. Its step scatters from glass to glass by 0.6 to 1.2 V, depending on the layer, so only the mean of many is a prediction. A state's shares are as the DFT code divides it among the atoms, and another division would give other shares.", "zero_of_the_shifts": "The blank only adds HfO₂ to HfO₂, which should shift nothing, yet its vacuum step lies 0.26 ± 0.05 V from that of the stack with no layer, for an unknown cause. So the zero of these shifts is unsure by about that much, and those from the blank were mostly more negative than the measured ones.", "threshold_shift_of_all_cells_V": {"mean": -0.526, "standard_error": 0.096, "cells": 126, "mean_from_the_stack_with_no_layer": -0.262}, "r2SCAN": {"vacuum_step_hafnia_less_silica_eV": -0.599, "slab_gap_eV": 4.087, "highest_filled_state_shares": {"O": 0.96, "Si": 0.0, "Hf": 0.04, "Sr": 0.0, "P": 0.0}, "lowest_empty_state_shares": {"O": 0.38, "Si": 0.0, "Hf": 0.61, "Sr": 0.0, "P": 0.01}, "threshold_shift_V": -1.103, "largest_force_left_eV_per_angstrom": 0.089, "dopants": {"P": {"effective_coordination_number": 3.94, "oxygen_bond_angstrom": 1.539, "share_of_its_oxygens_on_Si": 0.04, "share_of_its_oxygens_on_Hf": 0.88}, "Sr": {"effective_coordination_number": 3.56, "oxygen_bond_angstrom": 2.435, "share_of_its_oxygens_on_Si": 0.67, "share_of_its_oxygens_on_Hf": 0.22}}, "Si_O_Si_bridges": 44, "oxygens_on_one_Si": 8, "O_O_bonds": 0}, "structure_from_the_learned_potentials": {"cell_angstrom": [10.5, 10.5, 30.0], "elements": "O O O O O Si Si Si Si O Si Si O O O O O O O O Si Si O O Si Si O O O O Si O O Si Si O O Si O O Si Si Si Si O Si O O O O O O Si Si O O O Si O O O O O Si O O O O O Si O O Hf O Hf Hf Hf Hf O O O O O O O O O O O Hf O O O O O O O O O O O O O O Hf Hf Hf O O O O O Hf Hf Hf O O O O O Hf Hf Hf Hf Hf Hf O Hf O Hf Hf O O O O O Hf Hf O O Hf O O O O O O Sr O P O O P O P O P O P O O O O Sr O O O O P", "tags": "0110100111100100111001010110001111000011111110111000011100000000001110012211112111212112212221211212122112122121212112121221222211221111212221121111111111111111111111111", "positions_angstrom": [[1.5, 6.109, 8.588], [10.448, 2.922, 14.388], [8.846, 9.602, 11.652], [9.453, 1.032, 5.262], [0.147, 7.796, 15.884], [4.208, 8.184, 6.267], [9.647, 2.476, 6.056], [9.576, 4.292, 10.501], [2.872, 8.602, 13.753], [4.066, 9.666, 10.708], [6.789, 4.453, 9.357], [3.072, 6.487, 8.455], [7.533, 4.379, 7.958], [9.716, 4.36, 12.121], [8.498, 3.562, 5.643], [2.8, 2.696, 7.581], [2.082, 1.485, 9.822], [9.838, 7.364, 12.662], [5.599, 7.626, 11.416], [9.347, 2.106, 7.62], [7.524, 4.675, 6.372], [0.408, 3.824, 13.194], [7.769, 8.031, 7.7], [3.017, 3.799, 10.455], [6.704, 9.218, 7.73], [0.082, 6.79, 8.946], [8.025, 7.376, 10.779], [3.265, 4.152, 5.496], [8.193, 6.123, 5.987], [9.105, 8.671, 5.46], [1.702, 2.86, 10.631], [4.544, 1.783, 11.183], [8.988, 0.782, 9.786], [8.047, 0.368, 11.046], [9.963, 10.041, 5.773], [0.976, 9.902, 5.254], [5.645, 8.907, 6.545], [2.952, 1.328, 8.445], [6.522, 0.237, 10.542], [1.369, 2.788, 12.238], [6.563, 7.46, 10.121], [4.068, 8.067, 11.028], [9.386, 8.098, 11.319], [4.574, 3.416, 10.874], [9.685, 5.619, 9.594], [2.338, 2.895, 6.024], [7.971, 1.447, 12.272], [3.562, 6.986, 9.931], [6.342, 5.997, 9.506], [3.351, 7.867, 7.62], [0.69, 3.065, 5.892], [9.98, 10.101, 7.395], [4.397, 5.188, 6.135], [4.922, 0.479, 10.295], [6.063, 8.68, 9.151], [5.51, 3.501, 9.497], [5.934, 4.643, 5.932], [2.359, 10.478, 5.869], [3.961, 5.355, 7.703], [3.424, 9.337, 5.447], [2.252, 0.192, 7.501], [2.692, 1.472, 5.274], [4.458, 0.77, 8.709], [8.807, 7.499, 6.593], [10.143, 7.243, 7.457], [4.354, 6.725, 5.52], [10.464, 7.991, 10.066], [0.291, 3.36, 9.969], [7.954, 3.983, 10.428], [9.003, 0.622, 8.177], [7.481, 0.161, 7.747], [3.203, 7.898, 12.335], [3.887, 4.994, 24.318], [5.037, 3.243, 24.742], [7.962, 8.579, 20.655], [5.415, 2.895, 19.551], [1.104, 8.452, 20.022], [0.758, 7.114, 14.126], [10.287, 3.253, 24.746], [9.447, 1.687, 18.396], [8.959, 0.081, 20.283], [1.273, 3.135, 20.917], [2.595, 3.251, 24.693], [4.854, 7.183, 17.776], [5.358, 4.994, 22.928], [9.636, 5.189, 20.129], [7.035, 6.744, 20.996], [5.356, 8.496, 22.926], [10.284, 10.252, 24.741], [8.367, 1.147, 16.662], [7.842, 10.25, 24.692], [7.884, 8.5, 22.734], [5.358, 1.497, 22.924], [7.107, 1.471, 19.268], [2.592, 10.248, 24.689], [6.495, 9.998, 21.028], [9.756, 8.0, 20.302], [2.636, 1.503, 22.734], [1.563, 10.29, 20.874], [2.634, 8.501, 22.729], [1.058, 5.22, 13.666], [5.034, 10.246, 24.739], [5.032, 6.744, 24.741], [7.252, 5.573, 16.573], [5.269, 10.269, 15.494], [1.222, 10.252, 23.216], [2.592, 1.545, 20.599], [7.885, 4.998, 22.737], [10.283, 6.749, 24.742], [4.36, 8.723, 19.706], [7.84, 6.753, 24.692], [9.257, 4.396, 17.598], [6.476, 3.247, 23.217], [10.464, 3.748, 19.192], [1.226, 3.253, 23.218], [2.915, 1.537, 15.986], [6.066, 8.494, 15.557], [7.887, 1.502, 22.736], [4.538, 1.11, 20.059], [7.844, 3.25, 24.693], [2.533, 5.079, 20.527], [3.885, 8.496, 24.315], [9.135, 8.499, 24.32], [7.81, 4.955, 20.702], [6.472, 6.746, 23.217], [9.138, 4.999, 24.321], [2.591, 6.751, 24.685], [3.89, 1.496, 24.317], [1.51, 6.747, 21.087], [6.753, 7.525, 17.094], [6.473, 10.248, 23.216], [0.107, 8.501, 22.93], [7.434, 3.005, 16.684], [6.484, 3.48, 21.112], [8.985, 2.713, 20.49], [3.771, 3.432, 20.456], [9.139, 1.502, 24.321], [5.704, 10.159, 19.214], [0.108, 1.505, 22.93], [2.636, 4.996, 22.732], [1.221, 6.75, 23.213], [6.916, 8.555, 18.862], [4.162, 6.174, 19.934], [0.106, 5.0, 22.928], [2.484, 7.55, 18.699], [0.394, 8.937, 18.128], [1.321, 9.099, 13.575], [1.056, 0.883, 14.483], [4.5, 2.566, 17.701], [8.612, 1.433, 19.746], [1.607, 4.692, 18.838], [5.207, 4.336, 11.968], [10.036, 8.756, 16.899], [8.498, 1.139, 14.674], [3.44, 1.475, 17.389], [4.268, 0.1, 17.432], [7.757, 4.339, 17.345], [8.662, 8.138, 17.146], [7.432, 1.739, 13.721], [3.8, 9.802, 14.269], [6.973, 4.372, 18.732], [7.229, 3.195, 13.875], [9.842, 10.184, 16.298], [7.14, 5.228, 12.743], [6.164, 0.894, 14.063], [6.776, 0.143, 16.998], [2.663, 7.332, 14.713], [2.352, 1.484, 18.496], [3.967, 7.404, 19.014]]}, "structure_after_r2SCAN": {"cell_angstrom": [10.5, 10.5, 30.0], "elements": "O O O O O Si Si Si Si O Si Si O O O O O O O O Si Si O O Si Si O O O O Si O O Si Si O O Si O O Si Si Si Si O Si O O O O O O Si Si O O O Si O O O O O Si O O O O O Si O O Hf O Hf Hf Hf Hf O O O O O O O O O O O Hf O O O O O O O O O O O O O O Hf Hf Hf O O O O O Hf Hf Hf O O O O O Hf Hf Hf Hf Hf Hf O Hf O Hf Hf O O O O O Hf Hf O O Hf O O O O O O Sr O P O O P O P O P O P O O O O Sr O O O O P", "tags": "0110100111100100111001010110001111000011111110111000011100000000001110012211112111212112212221211212122112122121212112121221222211221111212221121111111111111111111111111", "positions_angstrom": [[1.5, 6.109, 8.588], [10.433, 2.967, 14.369], [8.78, 9.536, 11.617], [9.453, 1.032, 5.262], [-0.0, 7.63, 15.895], [4.208, 8.184, 6.267], [9.647, 2.476, 6.056], [9.552, 4.268, 10.471], [2.806, 8.617, 13.756], [4.059, 9.67, 10.712], [6.757, 4.445, 9.344], [3.072, 6.487, 8.455], [7.533, 4.379, 7.958], [9.702, 4.343, 12.089], [8.498, 3.562, 5.643], [2.8, 2.696, 7.581], [2.076, 1.47, 9.818], [9.774, 7.317, 12.675], [5.578, 7.626, 11.412], [9.347, 2.106, 7.62], [7.524, 4.675, 6.372], [0.409, 3.834, 13.16], [7.769, 8.031, 7.7], [2.995, 3.794, 10.423], [6.704, 9.218, 7.73], [0.073, 6.77, 8.941], [7.996, 7.295, 10.764], [3.265, 4.152, 5.496], [8.193, 6.123, 5.987], [9.105, 8.671, 5.46], [1.685, 2.849, 10.609], [4.528, 1.792, 11.175], [9.0, 0.754, 9.784], [8.033, 0.334, 11.021], [9.963, 10.041, 5.773], [0.976, 9.902, 5.254], [5.645, 8.907, 6.545], [2.952, 1.328, 8.445], [6.51, 0.244, 10.517], [1.356, 2.778, 12.214], [6.53, 7.43, 10.116], [4.048, 8.072, 11.038], [9.339, 8.036, 11.32], [4.557, 3.417, 10.834], [9.672, 5.582, 9.55], [2.338, 2.895, 6.024], [7.998, 1.411, 12.239], [3.539, 6.995, 9.936], [6.28, 5.984, 9.472], [3.351, 7.867, 7.62], [0.69, 3.065, 5.892], [9.98, 10.101, 7.395], [4.397, 5.188, 6.135], [4.91, 0.484, 10.296], [6.069, 8.67, 9.149], [5.489, 3.472, 9.453], [5.934, 4.643, 5.932], [2.359, 10.478, 5.869], [3.961, 5.355, 7.703], [3.424, 9.337, 5.447], [2.252, 0.192, 7.501], [2.692, 1.472, 5.274], [4.458, 0.77, 8.709], [8.807, 7.499, 6.593], [10.143, 7.243, 7.457], [4.354, 6.725, 5.52], [10.436, 7.947, 10.082], [0.268, 3.331, 9.946], [7.925, 3.979, 10.415], [9.003, 0.622, 8.177], [7.481, 0.161, 7.747], [3.189, 7.91, 12.352], [3.641, 4.762, 24.386], [4.791, 3.011, 24.811], [7.756, 8.35, 20.721], [5.171, 2.704, 19.626], [0.899, 8.225, 20.048], [0.719, 7.082, 14.136], [10.041, 3.021, 24.815], [9.225, 1.487, 18.468], [8.685, -0.123, 20.33], [1.017, 2.901, 20.992], [2.349, 3.018, 24.762], [4.676, 6.978, 17.825], [5.112, 4.762, 22.997], [9.436, 4.953, 20.25], [6.828, 6.523, 21.024], [5.111, 8.264, 22.994], [10.038, 10.02, 24.81], [8.338, 1.056, 16.606], [7.596, 10.018, 24.76], [7.638, 8.268, 22.803], [5.112, 1.265, 22.992], [6.83, 1.235, 19.299], [2.346, 10.015, 24.757], [6.245, 9.752, 21.127], [9.539, 7.796, 20.334], [2.39, 1.27, 22.802], [1.33, 10.055, 20.919], [2.389, 8.269, 22.798], [1.089, 5.23, 13.572], [4.788, 10.014, 24.807], [4.786, 6.512, 24.81], [7.094, 5.44, 16.674], [5.228, 10.176, 15.486], [0.977, 10.02, 23.284], [2.345, 1.323, 20.666], [7.64, 4.766, 22.805], [10.037, 6.517, 24.811], [4.1, 8.467, 19.765], [7.594, 6.521, 24.76], [9.073, 4.223, 17.683], [6.23, 3.014, 23.285], [10.245, 3.526, 19.279], [0.98, 3.021, 23.286], [2.656, 1.456, 16.07], [5.854, 8.346, 15.605], [7.641, 1.27, 22.804], [4.3, 0.911, 20.16], [7.598, 3.018, 24.762], [2.307, 4.856, 20.6], [3.639, 8.263, 24.383], [8.889, 8.267, 24.388], [7.597, 4.718, 20.776], [6.226, 6.514, 23.286], [8.892, 4.767, 24.389], [2.345, 6.519, 24.753], [3.644, 1.264, 24.386], [1.29, 6.535, 21.135], [6.567, 7.386, 17.135], [6.228, 10.016, 23.285], [-0.139, 8.269, 22.998], [7.281, 2.868, 16.686], [6.231, 3.276, 21.179], [8.684, 2.504, 20.534], [3.522, 3.202, 20.548], [8.893, 1.27, 24.389], [5.423, 9.927, 19.39], [-0.138, 1.273, 22.998], [2.39, 4.764, 22.8], [0.975, 6.518, 23.282], [6.721, 8.43, 18.883], [3.932, 5.916, 19.944], [-0.14, 4.768, 22.996], [2.265, 7.3, 18.696], [0.18, 8.743, 18.163], [1.24, 9.061, 13.548], [1.006, 0.884, 14.383], [4.254, 2.468, 17.78], [8.335, 1.221, 19.78], [1.389, 4.451, 18.918], [5.199, 4.369, 11.892], [9.877, 8.609, 16.894], [8.531, 1.126, 14.618], [3.253, 1.338, 17.432], [4.191, 0.018, 17.403], [7.575, 4.172, 17.412], [8.471, 8.037, 17.084], [7.408, 1.638, 13.683], [3.701, 9.846, 14.252], [6.776, 4.162, 18.786], [7.096, 3.074, 13.839], [9.763, 10.04, 16.291], [7.135, 5.142, 12.768], [6.207, 0.696, 13.982], [6.782, 0.05, 16.8], [2.607, 7.366, 14.743], [2.192, 1.228, 18.563], [3.74, 7.151, 19.031]]}, "run_times": ["melt and quench of 2 cells with the learned potential PET-MAD, 64 runs (169 atoms): 3,320 to 8,867 s each on 4 vCPUs (AMD EPYC).", "r²SCAN relaxation, 127 runs (169 atoms): 142 to 1,340 s each on 16 vCPUs (AMD EPYC, Intel Xeon).", "HSE06 single point, 4 runs (169 atoms): 420 to 1,516 s each on 16 vCPUs (AMD EPYC, Intel Xeon)."]}